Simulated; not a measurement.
{"formula": "KNaTiF6", "space_group": "P312", "property": "orbital make-up of the electronic states", "method": {"name": "r²SCAN, with Löwdin's projections of the states", "program": "our DFT code", "known_error": "In our tests on 61 crystals, our DFT code and VASP agreed within 0.05 eV on a centre and 1 point on a share nine times in ten, but another choice of orbitals often changes a share by 10 to 60% of itself, and typically moves a centre by 0.1 eV, or by 0.3 for an early metal's d and 0.7 for a metal's p."}, "notes": ["Our DFT code projects the states on free atoms' orbitals, made orthogonal by Löwdin's method, and our own script averages over energy, so counts and shares are approximate.", "A shell's centre is the mean energy of the middle 80% of its filled states, over all its element's atoms, and its marks are the means around their 10% and 90% points. Its count includes its share of the bonds, so a formally empty shell has one too.", "What a shell has below the lowest energy that is counted, as in the 2s bands of N, O and F, is left out, so its count can be short.", "Energies are from the valence-band top, and states are counted down to −12 eV, or −17 for K 3p. A shell may have gaps between its marks, so its centre is a mean and needn't be a level. Weight in a distant band can pull a mark far out, and the centre too.", "The shares of the highest filled and the lowest empty state are means over any states that are degenerate with them. Those within 0.3 eV can differ, since a flatter band nearby can outweigh that state.", "The rest of the states lies in shells that aren't named, such as most elements' outer s, or in no orbital, as between the atoms. Most metals' empty p shells aren't projected on, so their neighbours' counts and shares take in part of that weight.", "The remaining notes are on the crystal's structure and ground state.", "The gap of a halide in r²SCAN is typically 25 to 35% too narrow, by our tests."], "values": {"filled_shells": {"K 3p": {"electrons_per_atom": 6.0, "centre_eV": -8.63, "lower_mark_eV": -8.7, "upper_mark_eV": -8.6}, "Ti 3d": {"electrons_per_atom": 1.7, "centre_eV": -2.27, "lower_mark_eV": -2.5, "upper_mark_eV": -1.9}, "F 2p": {"electrons_per_atom": 5.6, "centre_eV": -1.07, "lower_mark_eV": -2.3, "upper_mark_eV": -0.1}}, "shares_within_0.3_eV_of_the_valence_band_top_percent": {"F 2p": 99}, "shares_within_0.3_eV_of_the_conduction_band_bottom_percent": {"Ti 3d": 82, "F 2p": 15, "the rest": 3}, "shares_of_the_highest_filled_state_percent": {"F 2p": 99}, "shares_of_the_lowest_empty_state_percent": {"Ti 3d": 80, "F 2p": 14, "the rest": 5}}, "structure": {"cell": {"a": 5.631, "c": 5.375}, "sites": [["K", "1a", 0, 0, 0], ["Na", "1d", "1/3", "2/3", 0.5], ["Ti", "1f", "2/3", "1/3", 0.5], ["F", "6l", 0.3998, 0.0522, 0.6981]], "relaxed_in": "r²SCAN", "starting_structure": "a calculated one from the Alexandria database"}, "ground_state": {"method": "r²SCAN", "program": "our DFT code", "energy_above_hull_meV_per_atom": 17, "magnetic_order": "none"}, "notes_on_the_results": {"notes": ["The highest energy at which K 3p holds most of the states is −8.61 eV, and the next band begins 6.00 eV above that."]}, "run_times": {"this_property": ["Our DFT code, r²SCAN single point with density of states (9 atoms, 5×5×5 k-mesh, 1,584-point k-mesh for the density of states): 13 s on 16 vCPUs (Intel Xeon)."]}}